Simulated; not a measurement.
{"formula": "Ta2O5", "space_group": "C2/c", "property": "point defect", "of": {"defect": "Mo on Ta's site"}, "method": {"name": "r²SCAN supercell at one k-point, searched from several starting structures in PBEsol, corrected for its size, and set against HSE06's band edges", "program": "VASP 6.6.1, with our DFT code for the band edges and the permittivity, and pydefect 0.10.1 for the correction", "known_error": "Twenty donors' levels were 0.15 eV from measured ones on average, but the seven deeper than 0.1 eV were 0.4 off and the worst 1.4; formation energies were 0.5 eV off for Schottky and Frenkel pairs, nearly all in halides, and a like calculation of neutral oxygen vacancies was 0.8 eV off."}, "notes": ["Charges from +1 to −3 were calculated, in a supercell of 70 atoms whose images lie 9.7 Å apart. There, at one mean-value k-point, away from Γ, VASP relaxed 39 defect structures with PBEsol, and then, with r²SCAN, the best at each charge that the defect held. A relaxation stops, often at its first step in the second functional, once it is predicted to gain under 4 meV more in the first or 8 meV in the second, and that gain is counted. One that runs out of steps may have up to 50 meV left. The size correction (after Kumagai and Oba) uses a static permittivity of 20 to 47 by axis.", "The remaining notes are on the crystal's structure and ground state.", "In a wide-gap oxide of Ti, V, Nb, Ta, Mo or W, the gap in r²SCAN is typically 0 to 15% below the measured edge of absorption, by our tests."], "caution": "Some of these results are doubtful; see the notes after them.", "structure": {"cell": {"a": 12.82, "b": 4.867, "c": 5.534, "beta": 103.83}, "sites": [["Ta", "8f", 0.1403, 0.2463, 0.2653], ["O", "4e", 0, 0.1032, 0.25], ["O", "8f", 0.1103, 0.4452, 0.975], ["O", "8f", 0.2049, 0.0707, 0.6276]], "relaxed_in": "r²SCAN", "starting_structure": "a calculated one from the Open Quantum Materials Database"}, "values": {"host_band_gap_eV": 4.69, "stable_charges": [1, 0, -1, -2, -3], "transition_levels": [{"charges": "+1/0", "above_valence_band_eV": 3.04, "below_conduction_band_eV": 1.65}, {"charges": "0/-1", "above_valence_band_eV": 3.5, "below_conduction_band_eV": 1.19}, {"charges": "-1/-2", "above_valence_band_eV": 3.66, "below_conduction_band_eV": 1.03}, {"charges": "-2/-3", "above_valence_band_eV": 4.56, "below_conduction_band_eV": 0.13}], "formation_energy_with_fermi_level_at_valence_band_top_eV": {"+1": -2.37, "0": 0.67, "-1": 4.17, "-2": 7.83, "-3": 12.4}, "formation_energy_with_fermi_level_in_mid_gap_eV": -0.02, "growth_for_these_energies": {"favours_the_defect": "most", "chemical_potentials_from_elements_at_0_K_eV": {"Mo": -1.08, "Ta": -4.26}, "in_equilibrium_with": ["solid MoO₂ from the Materials Project", "solid Ta₁₂MoO₃₃ from the Materials Project"]}, "unpaired_electrons": {"+1": 0, "0": 1, "-1": 2, "-2": 3, "-3": 2}, "capture_of_a_carrier": {"charge_before": 0, "captures": "hole", "zero_phonon_line_eV": 3.04, "relaxation_energy_eV": 0.92, "mean_phonon_energy_meV": 83, "huang_rhys_factor": 11.0, "classical_barrier_to_nonradiative_capture_eV": 1.23, "emission_peak_if_radiative_eV": 2.12, "emission_width_at_300_K_eV": 0.68}}, "ground_state": {"method": "r²SCAN", "program": "our DFT code", "energy_above_hull_meV_per_atom": 0, "magnetic_order": "none"}, "notes_on_the_results": {"notes": ["Aligned by the mean electrostatic potential, HSE06's valence-band top lies 0.72 eV below r²SCAN's, and its conduction-band bottom 0.33 eV above r²SCAN's, whose gap is 3.64 eV with the supercell's settings. These values leave out spin–orbit coupling, which narrows the ground state's gap by 0.04 eV. Unless it is said below, a deep level stays put while those edges move, so its depth changes by that edge's shift.", "With r²SCAN, VASP also ran the states that are stable or nearly so in a larger supercell, of 168 atoms whose images lie 12.8 Å apart, but at a charge of −3, a carrier that was held in the first cell didn't stay localised there. So they all keep the first cell's energies, of which that state's is less sure than usual.", "At a charge of +1, it has 6 O at 1.74 to 2.14 Å, where Ta had 6 O at 1.84 to 2.15 Å. At a charge of 0, with one unpaired electron and 76% of the atoms' spin on one Mo, it has 6 O at 1.73 to 2.13 Å, where Ta had 6 O at 1.84 to 2.15 Å. At a charge of −1, with two unpaired electrons and 81% of the atoms' spin on one Mo, it has 6 O at 1.85 to 2.15 Å, where Ta had 6 O at 1.84 to 2.15 Å. At a charge of −2, with three unpaired electrons and 79% of the atoms' spin on one Mo, it has 6 O at 1.95 to 2.16 Å, where Ta had 6 O at 1.84 to 2.15 Å. At a charge of −3, with two unpaired electrons and 74% of the atoms' spin on one Mo, it has 6 O at 1.99 to 2.15 Å, where Ta had 6 O at 1.84 to 2.15 Å.", "At a charge of 0 the defect can capture a hole from the valence-band top, which frees 3.04 eV. The atoms then move, by 2.0 amu^½ Å in mass-weighted distance, and give 0.92 eV to phonons, so the emission peaks at 2.12 eV. Of that relaxation, 0.34 eV is the correction for the cell's size, mostly for the ions' polarisation beyond it. The motion and its forces are only those within the cell. By the forces that set off that motion, the phonons' mean energy is 83 meV, and so the Huang–Rhys factor is 11. That makes the band 0.65 eV wide at half its height in the cold, and 0.68 eV at 300 K. The two states' parabolas cross 1.2 eV up, which is the classical barrier to capture without light. Any error in HSE06's gap passes into these energies. Stiff modes rule the phonons' mean energy, so the Huang–Rhys factor is a lower bound. The hole is taken from its band's edge, though by this method it first traps itself in this crystal, by 0.51 eV, which would lower the zero-phonon line by as much. In our tests in GaN, this method's emission peaks were 0.15 to 0.9 eV too low.", "Where Mo has a partly filled d or f shell, its levels are less sure, since r²SCAN misplaces such a shell. That near the conduction-band bottom, and at so high a charge, (−2/−3) may not lie in the gap at all, given the error of the correction for the cell's size.", "O₂ is taken as no richer than at 1000 K and 1 bar, and all else is at 0 K. With the Fermi level less than 2.37 eV above the valence-band top, or less than 0.78 eV below the conduction-band bottom, its energy is below zero, so it would form until it had pushed the Fermi level back.", "The level (−2/−3) lies inside r²SCAN's own conduction band, and would leave the gap if it moved with that edge to HSE06's. The charge −1 is stable by only 0.08 eV, which is within this method's error, so it may not be stable at all. Each charge's spin was chosen in PBEsol, at a k-point that splits degenerate levels, so a higher one may be the true one. Only the nearest neighbours are listed, so longer bonds may be left out. In such a compound of Ta, HSE06's gap may be too wide as well as too narrow, and the levels' depths err with it. The edges' error also passes into the formation energies of charged states, and of those with a shallow or localised carrier."]}, "run_times": {"this_property": ["Our DFT code, r²SCAN single point (14 atoms, 60 k-points): 4 s on 4 vCPUs (AMD EPYC).", "Our DFT code, HSE06 single point with band energies (14 atoms, 36 k-points, bands at 7 k-points): 61 s on 16 vCPUs (AMD EPYC).", "Our DFT code, r²SCAN single point with band energies (14 atoms, 120 k-points, bands at 4 k-points): 8 s on 4 vCPUs (AMD EPYC).", "Our DFT code, r²SCAN DFPT Γ-point phonons, permittivity and Born charges with their ground state (14 atoms, 60 k-points, 60-point k-mesh for the density and further k-points of its own for the field's response): 23 s on 16 vCPUs (AMD EPYC).", "pydefect, finite-size charge corrections, 47 runs: 1 to 3 s each on 4 vCPUs (AMD EPYC), summing to 94 s.", "Its runs, timed or not, include those on the perfect crystal, and any on an element, but not those behind its hull of competing phases."]}}